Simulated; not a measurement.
{"formula": "BN", "space_group": "P6_3mc", "property": "band gap", "method": {"name": "HSE06, without phonons or spin–orbit coupling, but for the values that name the coupling", "program": "dft"}, "notes": ["HSE06's band edges were sought on its k-mesh, at points where the ground state's bands lie at or near their edges, and where its own levels pointed to a narrower gap. So a place that symmetry doesn't fix is usually taken from those bands, and is only rough.", "Coordinates of k are in the reciprocal axes of the conventional cell."], "structure": {"cell": {"a": 2.544, "c": 4.208}, "sites": [["B", "2b", "1/3", "2/3", 0], ["N", "2b", "1/3", "2/3", 0.3746]], "relaxed_in": "r²SCAN", "starting_structure": "a calculated one from the Materials Project"}, "values": {"band_gap_eV": 6.53, "gap_type": "indirect", "valence_top_at": "Γ", "conduction_bottom_at": "K", "least_direct_gap_eV": 9.95, "least_direct_gap_at": "near k = (0.12, 0, 0)", "band_gap_with_spin_orbit_eV": 6.53}, "measured": ["Measured on BN (hexagonal, P63/mmc): band gap 6.0 eV (direct).", "Measured on BN (hexagonal, P63/mmc): band gap 6.5 eV (approximate value).", "Measured on BN (hexagonal, P63/mmc): band gap 5.95 eV (single crystal, direct).", "Measured on BN (hexagonal (layered), P63/mmc): smallest direct gap 6.42 eV (film, 300 K, photocurrent excitation spectroscopy)."], "ground_state": {"method": "r²SCAN", "program": "dft", "energy_above_hull_meV_per_atom": 78, "band_gap_eV": 5.75, "magnetic_order": "none"}, "notes_on_the_results": {"notes": ["Spin–orbit coupling doesn't change the gap in r²SCAN on this structure, and so is taken not to change HSE06's.", "The remaining notes are on the crystal's structure and ground state.", "The crystal lies 78 meV per atom above another structure of this formula, a measured one (COD 9008997) in space group P6_3/mmc, whose strongest bonds, judged by their lengths, form layers."], "on_the_method": {"known_error": "In our tests on 19 crystals other than halides to which it gave over 6 eV, HSE06 missed the measured gap, mostly an edge of absorption, by 0.65 eV on average, and was usually too narrow."}}, "run_times": {"this_property": ["HSE06 single point with band energies, 2 runs (4 atoms, 320 k-points, bands at 1 k-point): 4 to 6 s each on 16 vCPUs.", "r²SCAN+SOC single point with band energies (4 atoms, 486 k-points, with a search for the band edges): 9 s on 4 vCPUs (AMD EPYC).", "Together these used 3.3 vCPU-minutes.", "Of these, the runs added for a study of the band edges with spin–orbit coupling used 36 vCPU-seconds."]}}